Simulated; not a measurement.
{"formula": "Li4FeTeO6", "space_group": "C2", "property": "band gap", "method": {"name": "HSE06, without phonons or spin–orbit coupling, but for the values that name the coupling", "program": "dft", "known_error": "In our tests on 44 magnetic insulators of 3d metals, HSE06 missed the measured gap, mostly an edge of absorption, by 0.7 eV on average, and was usually too wide."}, "notes": ["The least direct gap is taken within one spin.", "HSE06's band edges were sought on its k-mesh, at points where the ground state's bands lie at or near their edges, and where its own levels pointed to a narrower gap. So a place that symmetry doesn't fix is usually taken from those bands, and is only rough.", "That is with the moments along c, and is only an estimate, since a magnet's band edges may be other states in the two methods.", "Coordinates of k are in the reciprocal axes of the conventional cell.", "The remaining notes are on the crystal's structure and ground state.", "r²SCAN+U can choose the wrong magnetic order, or give one to a crystal that really has none."], "caution": "The crystal's structure or ground state is in some doubt; see the notes after the results.", "values": {"band_gap_eV": 2.44, "gap_type": "between opposite spins", "valence_top_at": "near k = (0.5, 0, 0.08)", "conduction_bottom_at": "Γ", "least_direct_gap_eV": 2.83, "least_direct_gap_at": "Γ", "band_gap_with_spin_orbit_eV": 2.44, "sizes_of_the_largest_moments_within_atomic_spheres_μB": {"Fe": 3.46}}, "structure": {"cell": {"a": 5.258, "b": 8.999, "c": 5.153, "beta": 111.04}, "sites": [["Li", "2a", 0, 0, 0], ["Li", "2a", 0, 0.3272, 0], ["Li", "2a", 0, 0.6628, 0], ["Li", "2b", 0, 0.1625, 0.5], ["Fe", "2b", 0, 0.4949, 0.5], ["Te", "2b", 0, 0.8308, 0.5], ["O", "4c", 0.2278, 0.8305, 0.278], ["O", "4c", 0.2258, 0.6768, 0.7358], ["O", "4c", 0.2309, 0.9808, 0.7383]], "relaxed_in": "r²SCAN+U (U = 2.5 eV on Fe)", "starting_structure": "a calculated one from the Open Quantum Materials Database"}, "ground_state": {"method": "r²SCAN+U", "program": "dft", "energy_above_hull_meV_per_atom": 31, "band_gap_eV": 1.91, "band_gap_with_spin_orbit_eV": 1.92, "magnetic_order": "ferromagnetic", "kind_of_order_is_decided_in_this_method": false}, "notes_on_the_results": {"notes": ["The valence top is in the minority spin, and the conduction bottom in the other.", "Spin–orbit coupling doesn't change the gap in r²SCAN+U on this structure, and so is taken not to change HSE06's.", "The remaining notes are on the crystal's structure and ground state.", "The magnetic order is undecided, since the lowest states are too close to rank with confidence.", "The gap depends on the order: in r²SCAN+U and on the same k-points, another state, with opposed spins and no net moment, has a gap that is 0.10 eV wider."]}, "run_times": {"this_property": ["HSE06 single point with band energies (12 atoms, 4×4×4 k-mesh, bands at 2 k-points, spin-polarised): 31 s on 16 vCPUs (AMD EPYC)."]}}